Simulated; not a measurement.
{"material": "amorphous SiO₂/largely crystalline HfO₂ with an oxide layer of 75% Al and 25% Ge", "family": "dipole layers between amorphous silica and largely crystalline hafnia", "design": {"dopant": "Ge", "codopant": "Al", "share": 75}, "added_cations_1e14_per_cm2": {"Al": 5.44, "Ge": 1.81}, "method": "Learned potentials made this structure. NEP89 quenched the two films, and PET-MAD relaxed them, and then, with every mass set to 25 u, melted the middle of the stack at 5000 K, held it at 3200 K for 4.5 ps, cooled it to 1400 K in 9 ps and then to 100 K, and relaxed it. r²SCAN at 500 eV (PAW, Γ point, dipole correction) then relaxed it for up to 12 steps, towards 0.12 eV/Å. Atoms tagged 0 stayed where the potentials put them, and those tagged 2 moved as one body. The undoped stacks' and crystalline oxides' values were calculated beforehand in the DFT code, with the same PAW files. A threshold shift is the vacuum step of a blank, which is the same stack with a layer of HfO₂, less this stack's.", "check_against_measurements": "This method missed its check: for six elements, differences between mean shifts were 0.32 V off, where 0.25 was allowed and predicting no change gives 0.44. That supports a large change's direction, and not its size. The other quantities are unchecked. Measured with Al alone, in other stacks: +40 mV for each 10¹⁴/cm² (Suarez-Segovia et al., IEEE Electron Device Letters), and +0.12 V for 0.56 nm of its oxide (Zheng et al., IEEE Transactions on Electron Devices, 2022). No measured shift was compared for Ge.", "limits": "There is no silicon channel, gate metal or fixed charge, and the layer was put at the interface by hand. The potentials have no explicit long-range electrostatics. PET-MAD's energies favour large dipoles more than r²SCAN's do, so it probably exaggerates differences between layers. The slab's free faces can set its gap. The melt's height is fixed by an assumed volume for each oxide, which the added thickness mostly repeats.", "note": "This is one small glass. Its step scatters from glass to glass by 0.6 to 1.2 V, depending on the layer, so only the mean of many is a prediction. A state's shares are as the DFT code divides it among the atoms, and another division would give other shares.", "zero_of_the_shifts": "The blank only adds HfO₂ to HfO₂, which should shift nothing, yet its vacuum step lies 0.26 ± 0.05 V from that of the stack with no layer, for an unknown cause. So the zero of these shifts is unsure by about that much, and those from the blank were mostly more negative than the measured ones.", "threshold_shift_of_all_cells_V": {"mean": 0.224, "standard_error": 0.083, "cells": 125, "mean_from_the_stack_with_no_layer": 0.476}, "r2SCAN": {"vacuum_step_hafnia_less_silica_eV": -0.739, "slab_gap_eV": 4.125, "highest_filled_state_shares": {"Si": 0.04, "O": 0.95, "Hf": 0.01, "Al": 0.0, "Ge": 0.0}, "lowest_empty_state_shares": {"Si": 0.03, "O": 0.54, "Hf": 0.34, "Al": 0.06, "Ge": 0.03}, "threshold_shift_V": -0.665, "largest_force_left_eV_per_angstrom": 0.093, "dopants": {"Al": {"effective_coordination_number": 3.95, "oxygen_bond_angstrom": 1.776, "share_of_its_oxygens_on_Si": 0.15, "share_of_its_oxygens_on_Hf": 0.75}, "Ge": {"effective_coordination_number": 3.95, "oxygen_bond_angstrom": 1.755, "share_of_its_oxygens_on_Si": 0.14, "share_of_its_oxygens_on_Hf": 0.57}}, "Si_O_Si_bridges": 44, "oxygens_on_one_Si": 8, "O_O_bonds": 0}, "structure_from_the_learned_potentials": {"cell_angstrom": [10.5, 10.5, 29.0], "elements": "Si O Si O O Si Si O Si O O O O Si O Si O O O O Si O Si O O Si Si Si O O O O Si O O Si O O O Si O O O Si O Si O O O O O O O Si Si O O O O O O O Si Si Si O Si O O Si O O O Hf O O O Hf Hf O Hf O O O O O O O O O O Hf O O O Hf O O O Hf O O O O O Hf O O O Hf O Hf O Hf Hf O Hf O O O O O Hf Hf O Hf Hf O O O Hf O Hf Hf O O Hf O O O Hf O Hf Hf O O Al O O Ge Al O O O Al Ge Al O O Al O O Al O O", "tags": "000011000110111111111010000111101010110101001101010011001110000000001100122111212212122122211111112122112221221221221211122211112212211221222111111111111111111111111", "positions_angstrom": [[4.75, 7.036, 8.847], [2.42, 5.132, 6.101], [0.911, 1.338, 6.366], [9.968, 1.146, 5.597], [10.04, 1.488, 14.916], [7.278, 5.6, 9.48], [4.015, 5.354, 6.479], [6.361, 6.863, 9.057], [9.177, 10.267, 6.03], [10.097, 7.821, 9.96], [5.644, 0.783, 12.057], [8.077, 5.046, 8.2], [4.098, 3.134, 18.462], [4.216, 0.797, 11.274], [6.252, 4.61, 10.275], [9.957, 0.362, 11.718], [3.092, 4.435, 10.41], [8.421, 0.802, 12.178], [4.52, 0.913, 9.671], [2.013, 8.764, 9.799], [1.754, 4.701, 9.55], [4.184, 5.686, 8.088], [3.08, 8.429, 10.991], [8.884, 2.545, 8.312], [4.571, 6.675, 5.69], [6.017, 2.934, 6.454], [1.333, 4.062, 6.694], [7.064, 1.421, 11.575], [2.573, 7.525, 12.208], [6.911, 5.502, 12.675], [3.517, 9.879, 11.569], [9.097, 10.41, 7.67], [0.308, 4.374, 11.959], [2.568, 8.235, 5.71], [3.295, 2.096, 11.737], [8.727, 3.839, 7.338], [0.608, 1.162, 12.601], [7.067, 1.242, 9.944], [7.56, 3.459, 6.249], [9.392, 7.01, 11.176], [10.188, 4.301, 6.701], [7.028, 2.959, 12.085], [1.618, 2.688, 5.86], [0.97, 7.788, 9.062], [1.512, 6.256, 9.235], [0.834, 0.816, 14.227], [4.386, 8.223, 7.786], [9.696, 3.679, 12.788], [6.209, 0.022, 7.706], [9.957, 0.714, 10.113], [0.701, 8.116, 7.528], [10.209, 9.089, 5.509], [0.542, 3.996, 10.423], [3.271, 3.713, 11.839], [6.171, 10.5, 6.076], [0.667, 1.459, 7.966], [8.496, 5.883, 10.486], [4.662, 4.214, 12.446], [4.221, 7.506, 10.286], [5.818, 1.536, 5.614], [7.659, 10.104, 5.5], [1.819, 3.884, 8.216], [4.148, 8.184, 6.164], [5.887, 1.155, 8.815], [1.2, 8.951, 6.224], [4.926, 4.071, 6.061], [9.696, 1.158, 8.556], [5.078, 9.391, 5.574], [0.155, 6.054, 11.948], [6.198, 4.327, 11.876], [1.77, 10.483, 6.236], [5.759, 2.565, 8.024], [5.623, 5.252, 17.347], [4.223, 2.533, 23.076], [0.222, 9.536, 21.488], [7.311, 1.841, 14.737], [8.592, 7.593, 12.402], [3.006, 9.905, 18.91], [6.889, 7.782, 21.973], [1.564, 0.661, 19.852], [4.225, 6.031, 23.075], [3.08, 0.783, 23.498], [6.753, 1.03, 19.717], [5.522, 7.781, 23.445], [8.926, 8.859, 18.532], [0.225, 6.035, 21.487], [5.473, 9.535, 21.489], [5.482, 10.039, 15.075], [0.27, 4.282, 23.442], [7.999, 2.532, 21.684], [8.001, 6.033, 21.682], [5.532, 7.06, 18.545], [8.62, 6.602, 14.8], [4.391, 8.556, 18.993], [3.603, 5.994, 18.554], [8.528, 5.624, 19.51], [2.199, 1.402, 14.838], [6.763, 4.39, 19.881], [8.329, 4.283, 23.495], [1.651, 6.178, 19.061], [5.47, 2.534, 21.489], [3.081, 7.784, 23.497], [1.376, 9.448, 17.749], [1.532, 8.038, 19.851], [0.22, 2.532, 21.485], [9.474, 2.532, 23.072], [3.078, 4.283, 23.5], [1.165, 2.493, 17.57], [5.52, 4.282, 23.445], [9.477, 9.532, 23.076], [3.697, 0.626, 17.637], [9.474, 6.032, 23.073], [0.273, 0.784, 23.444], [9.901, 6.017, 16.5], [1.638, 4.283, 21.972], [2.751, 9.534, 21.685], [1.586, 8.311, 16.036], [5.473, 6.032, 21.488], [7.628, 0.107, 16.999], [8.121, 5.576, 17.509], [9.862, 8.137, 16.249], [8.331, 0.785, 23.5], [4.225, 9.533, 23.074], [6.888, 0.783, 21.974], [7.059, 7.214, 19.735], [9.561, 8.424, 13.999], [2.777, 2.127, 16.602], [9.537, 0.977, 18.996], [2.748, 2.534, 21.687], [2.752, 6.032, 21.685], [5.762, 2.763, 19.398], [5.521, 0.784, 23.447], [1.637, 0.782, 21.97], [10.452, 9.636, 19.338], [1.435, 6.496, 16.99], [8.0, 9.533, 21.692], [1.64, 7.783, 21.971], [10.172, 6.284, 18.616], [8.331, 7.78, 23.499], [0.272, 7.784, 23.444], [6.887, 4.283, 21.971], [1.535, 4.306, 19.835], [8.862, 2.996, 14.506], [0.346, 2.634, 19.336], [0.844, 7.021, 14.442], [10.201, 9.384, 12.257], [7.038, 4.319, 16.901], [6.461, 8.073, 16.951], [1.908, 4.473, 12.671], [7.051, 6.001, 14.33], [4.005, 4.627, 17.506], [8.1, 9.358, 14.934], [0.806, 9.695, 14.627], [5.675, 7.064, 14.51], [7.056, 0.271, 15.298], [5.278, 8.419, 15.574], [7.882, 1.164, 18.348], [7.088, 2.736, 17.741], [9.791, 4.195, 15.797], [1.604, 6.424, 13.018], [9.308, 3.816, 19.407], [3.572, 8.21, 15.968], [8.259, 8.913, 16.867], [3.342, 3.925, 16.092], [7.11, 4.416, 15.141]]}, "structure_after_r2SCAN": {"cell_angstrom": [10.5, 10.5, 29.0], "elements": "Si O Si O O Si Si O Si O O O O Si O Si O O O O Si O Si O O Si Si Si O O O O Si O O Si O O O Si O O O Si O Si O O O O O O O Si Si O O O O O O O Si Si Si O Si O O Si O O O Hf O O O Hf Hf O Hf O O O O O O O O O O Hf O O O Hf O O O Hf O O O O O Hf O O O Hf O Hf O Hf Hf O Hf O O O O O Hf Hf O Hf Hf O O O Hf O Hf Hf O O Hf O O O Hf O Hf Hf O O Al O O Ge Al O O O Al Ge Al O O Al O O Al O O", "tags": "000011000110111111111010000111101010110101001101010011001110000000001100122111212212122122211111112122112221221221221211122211112212211221222111111111111111111111111", "positions_angstrom": [[4.75, 7.036, 8.847], [2.42, 5.132, 6.101], [0.911, 1.338, 6.366], [9.968, 1.146, 5.597], [9.955, 1.734, 14.909], [7.271, 5.599, 9.475], [4.015, 5.354, 6.479], [6.361, 6.863, 9.057], [9.177, 10.267, 6.03], [10.077, 7.834, 9.913], [5.614, 0.877, 12.046], [8.077, 5.046, 8.2], [3.918, 3.489, 18.219], [4.19, 0.839, 11.261], [6.211, 4.621, 10.23], [9.932, 0.456, 11.71], [3.07, 4.449, 10.407], [8.386, 0.847, 12.169], [4.511, 0.927, 9.658], [2.007, 8.771, 9.796], [1.739, 4.712, 9.545], [4.184, 5.686, 8.088], [3.082, 8.454, 10.985], [8.884, 2.545, 8.312], [4.571, 6.675, 5.69], [6.017, 2.934, 6.454], [1.333, 4.062, 6.694], [7.042, 1.483, 11.559], [2.58, 7.55, 12.203], [6.825, 5.619, 12.575], [3.517, 9.907, 11.552], [9.097, 10.41, 7.67], [0.276, 4.458, 11.947], [2.568, 8.235, 5.71], [3.246, 2.124, 11.714], [8.727, 3.839, 7.338], [0.526, 1.319, 12.593], [7.064, 1.252, 9.936], [7.56, 3.459, 6.249], [9.35, 7.068, 11.143], [10.188, 4.301, 6.701], [7.035, 3.037, 12.021], [1.618, 2.688, 5.86], [0.97, 7.788, 9.062], [1.517, 6.264, 9.217], [0.74, 1.04, 14.227], [4.386, 8.223, 7.786], [9.643, 3.83, 12.8], [6.209, 0.022, 7.706], [9.945, 0.772, 10.109], [0.701, 8.116, 7.528], [10.209, 9.089, 5.509], [0.506, 4.052, 10.418], [3.229, 3.742, 11.846], [6.171, 10.5, 6.076], [0.667, 1.459, 7.966], [8.484, 5.897, 10.484], [4.637, 4.225, 12.43], [4.218, 7.522, 10.279], [5.818, 1.536, 5.614], [7.659, 10.104, 5.5], [1.819, 3.884, 8.216], [4.148, 8.184, 6.164], [5.887, 1.155, 8.815], [1.2, 8.951, 6.224], [4.926, 4.071, 6.061], [9.696, 1.158, 8.556], [5.078, 9.391, 5.574], [0.124, 6.14, 11.928], [6.156, 4.378, 11.838], [1.77, 10.483, 6.236], [5.759, 2.565, 8.024], [5.422, 5.597, 17.132], [3.935, 2.919, 22.926], [-0.066, 9.923, 21.337], [7.192, 2.066, 14.628], [8.536, 7.732, 12.314], [2.834, 10.226, 18.902], [6.6, 8.169, 21.823], [1.302, 1.038, 19.719], [3.937, 6.418, 22.924], [2.791, 1.17, 23.347], [6.503, 1.387, 19.575], [5.234, 8.168, 23.295], [8.77, 9.157, 18.404], [-0.064, 6.421, 21.337], [5.185, 9.922, 21.339], [5.341, 10.266, 14.914], [-0.018, 4.669, 23.292], [7.71, 2.919, 21.534], [7.713, 6.419, 21.532], [5.34, 7.349, 18.413], [8.499, 6.812, 14.701], [4.153, 8.821, 18.817], [3.422, 6.276, 18.449], [8.333, 6.014, 19.407], [2.113, 1.618, 14.823], [6.494, 4.792, 19.713], [8.041, 4.669, 23.345], [1.489, 6.514, 18.983], [5.182, 2.92, 21.338], [2.793, 8.17, 23.346], [1.261, 9.771, 17.629], [1.306, 8.403, 19.728], [-0.069, 2.918, 21.334], [9.186, 2.918, 22.922], [2.79, 4.67, 23.35], [0.989, 2.816, 17.465], [5.232, 4.668, 23.295], [9.189, 9.918, 22.925], [3.534, 0.972, 17.668], [9.186, 6.418, 22.922], [-0.016, 1.17, 23.294], [9.752, 6.284, 16.442], [1.35, 4.669, 21.821], [2.463, 9.92, 21.535], [1.478, 8.572, 15.977], [5.185, 6.419, 21.338], [7.437, 0.375, 16.882], [7.912, 5.961, 17.415], [9.71, 8.381, 16.159], [8.043, 1.171, 23.35], [3.937, 9.92, 22.924], [6.6, 1.169, 21.824], [6.833, 7.622, 19.611], [9.451, 8.612, 13.934], [2.636, 2.47, 16.567], [9.296, 1.323, 18.837], [2.46, 2.92, 21.536], [2.464, 6.418, 21.535], [5.536, 3.127, 19.24], [5.233, 1.171, 23.296], [1.349, 1.169, 21.82], [10.272, 10.001, 19.178], [1.29, 6.77, 16.92], [7.712, 9.92, 21.541], [1.351, 8.169, 21.821], [10.008, 6.593, 18.519], [8.042, 8.166, 23.349], [-0.016, 8.171, 23.293], [6.599, 4.669, 21.821], [1.293, 4.645, 19.7], [8.747, 3.216, 14.504], [0.084, 2.982, 19.189], [0.713, 7.237, 14.385], [10.219, 9.473, 12.197], [6.873, 4.666, 16.805], [6.298, 8.346, 16.815], [1.864, 4.532, 12.655], [6.937, 6.212, 14.202], [3.796, 5.003, 17.285], [7.983, 9.605, 14.828], [0.677, 9.923, 14.592], [5.595, 7.321, 14.322], [6.905, 0.498, 15.168], [5.152, 8.642, 15.414], [7.635, 1.473, 18.208], [6.898, 3.068, 17.616], [9.562, 4.423, 15.853], [1.522, 6.555, 13.032], [9.061, 4.19, 19.284], [3.453, 8.402, 15.8], [8.095, 9.183, 16.748], [3.064, 4.283, 15.916], [6.964, 4.655, 15.051]]}, "run_times": ["melt and quench of 2 cells with the learned potential PET-MAD, 64 runs (165 atoms): 2,256 to 6,742 s each on 4 vCPUs (AMD EPYC, Intel Xeon).", "r²SCAN relaxation, 128 runs (165 atoms): 96 to 715 s each on 16 vCPUs (AMD EPYC, Intel Xeon).", "HSE06 single point, 4 runs (165 atoms): 383 to 537 s each on 16 vCPUs (AMD EPYC)."]}